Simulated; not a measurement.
{"formula": "GeSbTe", "space_group": "Pnna", "property": "band gap under pressure", "method": {"name": "r²SCAN+rVV10, from cells of slightly less and more volume with the shape and atoms relaxed, at 0 K", "program": "dft", "known_error": "In our tests of r²SCAN on nine mostly stiff crystals without moments, the gap's dE/d ln V was on average 1.0 eV from the measured one and its dE/dP 7 meV per GPa, though a soft crystal's error per GPa can be many times that."}, "notes": ["Its molecules, chains or layers are only weakly bound to one another, so the modulus, and any slope per GPa, is rough.", "The slopes leave out spin–orbit coupling, which can change them.", "The remaining notes are on the crystal's structure and ground state.", "Without spin–orbit coupling, a narrow gap in r²SCAN+rVV10 of a compound of Sb, Te, Hg or Tl can be too wide as well as too narrow."], "structure": {"cell": {"a": 5.562, "b": 11.08, "c": 12.623}, "sites": [["Ge", "4c", 0.25, 0, 0.2396], ["Ge", "4d", 0.708, 0.25, 0.25], ["Sb", "8e", 0.0694, 0.5924, 0.8757], ["Te", "8e", 0.0684, 0.653, 0.3924]], "relaxed_in": "r²SCAN+rVV10", "starting_structure": "a guess, made by putting other elements into a known structure and scaling its cell"}, "values": {"gap_slope_with_pressure_meV_per_GPa": -291, "gap_slope_with_log_volume_eV": 6.27, "least_direct_gap_slope_with_log_volume_eV": 3.56, "hydrostatic_bulk_modulus_GPa": 21.5}, "ground_state": {"method": "r²SCAN+rVV10", "program": "dft", "energy_above_hull_meV_per_atom": 63, "band_gap_eV": 0.81, "band_gap_with_spin_orbit_eV": 0.74, "magnetic_order": "none"}, "notes_on_the_results": {"notes": ["With 2% less and more volume (steps of 0.02 in ln V), and the shape and atoms relaxed, the pressure changes by +0.47 and −0.39 GPa, which is a bulk modulus of 21.5 GPa. Each 1% of volume changes a by 0.07%, b by 0.18% and c by 0.75%.", "The r²SCAN+rVV10 gap changes by −127 meV when squeezed and by +124 meV when stretched, so dE/d ln V is 6.27 eV and dE/dP is −291.3 meV per GPa.", "The least direct gap changes by −71 meV when squeezed and by +71 meV when stretched, so its dE/d ln V is 3.56 eV and its dE/dP is −165.5 meV per GPa."]}, "run_times": {"this_property": ["r²SCAN+rVV10 relaxation in a fixed cell, 6 runs (24 atoms, 60 k-points): from 20 s (1 step) to 50 s (6 steps) on 16 vCPUs (AMD EPYC), summing to 3.9 min.", "r²SCAN+rVV10 single point with band energies, 3 runs (24 atoms, bands at 33 k-points): from 25 s to 31 s (both of those: 36 k-points) on 16 vCPUs (AMD EPYC), summing to 82 s.", "Together these used 84 vCPU-minutes."]}}